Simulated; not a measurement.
{"formula": "NaZnSbS3", "space_group": "P2_1/m", "property": "electric field gradients and quadrupole couplings", "method": {"name": "r²SCAN+rVV10", "program": "dft", "known_error": "In our tests on 74 crystals, 83 quadrupole couplings of various elements lay typically 10% from the measured ones, and within 25% four times in five, though small ones can be far off."}, "notes": ["The gradients are for atoms at rest. Vzz is the tensor's principal value of largest size. A coupling is the size of eQVzz/h, for the isotope's tabulated quadrupole moment Q (Stone, IAEA, INDC(NDS)-0833, 2021). A site's number counts its element's sites in the structure's order.", "Spin–orbit coupling is left out, which can move the gradients at and beside Sb. In our tests it moved some heavy elements' by next to nothing, and Bi's in Bi₂Se₃ by over half.", "The remaining notes are on the crystal's structure and ground state.", "The gap in r²SCAN+rVV10 is typically 20 to 30% too narrow, by our tests."], "caution": "Some of these results are doubtful; see the notes after them.", "structure": {"cell": {"a": 7.812, "b": 3.847, "c": 10.318, "beta": 98.09}, "sites": [["Na", "2e", 0.2537, 0.25, 0.2503], ["Zn", "2e", 0.6098, 0.25, 0.0888], ["Sb", "2e", 0.1487, 0.25, 0.6431], ["S", "2e", 0.5452, 0.25, 0.8582], ["S", "2e", 0.8396, 0.25, 0.5666], ["S", "2e", 0.8936, 0.25, 0.1874]], "relaxed_in": "r²SCAN+rVV10", "starting_structure": "a calculated one from the Alexandria database"}, "values": {"sites": {"Na": {"Vzz_1e21_V_per_m2": 0.95, "asymmetry": 0.24, "isotope": "23Na", "quadrupole_coupling_size_MHz": 2.39, "highest_NQR_line_MHz": 1.21}, "Zn": {"Vzz_1e21_V_per_m2": -2.36, "asymmetry": 0.17, "isotope": "67Zn", "quadrupole_coupling_size_MHz": 6.97, "highest_NQR_line_MHz": 2.08}, "Sb": {"Vzz_1e21_V_per_m2": -24.2, "asymmetry": 0.1, "Vzz_axis": "along a", "isotope": "121Sb", "quadrupole_coupling_size_MHz": 317, "highest_NQR_line_MHz": 95.0}, "S1": {"Vzz_1e21_V_per_m2": -2.64, "asymmetry": 0.91, "isotope": "33S", "quadrupole_coupling_size_MHz": 4.43, "highest_NQR_line_MHz": 2.5}, "S2": {"Vzz_1e21_V_per_m2": 11.2, "asymmetry": 0.32, "isotope": "33S", "quadrupole_coupling_size_MHz": 18.9, "highest_NQR_line_MHz": 9.58}, "S3": {"Vzz_1e21_V_per_m2": -5.0, "asymmetry": 0.31, "isotope": "33S", "quadrupole_coupling_size_MHz": 8.38, "highest_NQR_line_MHz": 4.26}}}, "ground_state": {"method": "r²SCAN+rVV10", "program": "dft", "energy_above_hull_meV_per_atom": 97, "magnetic_order": "none"}, "notes_on_the_results": {"notes": ["By Löwdin's projections, Sb's p orbital along the axis of Vzz holds 0.89 electrons, and the two across it 0.74 each on average. These counts move charge from anions to cations, so they compare only between sites with like neighbours, and to about 0.03 electron. In our tests an imbalance of under 0.2 electron followed the gradient poorly.", "Where the asymmetry is near 1, Vzz's sign and axis say little."]}, "run_times": {"this_property": ["r²SCAN+rVV10 single point with electric field gradients (12 atoms, 120 k-points): 8 s on 16 vCPUs (Intel Xeon).", "r²SCAN+rVV10 single point (12 atoms, 120 k-points): 12 s on 16 vCPUs (Intel Xeon).", "Together these used 5.3 vCPU-minutes."]}}